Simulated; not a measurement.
{"formula": "BaSnF4", "space_group": "R-3m", "property": "band gap", "method": {"name": "HSE06, without phonons or spin–orbit coupling, but for the values that name the coupling", "program": "dft"}, "notes": ["HSE06's band edges were sought on its k-mesh, at points where the ground state's bands lie at or near their edges, and where its own levels pointed to a narrower gap. So a place that symmetry doesn't fix is usually taken from those bands, and is only rough.", "The change that spin–orbit coupling makes to the gap is from HSE06 made self-consistent with it.", "Coordinates of k are in the reciprocal axes of the conventional cell."], "caution": "The crystal's structure or ground state is in some doubt; see the notes after the results.", "values": {"band_gap_eV": 4.88, "gap_type": "indirect", "valence_top_at": "near k = (0.32, 0.32, 0)", "conduction_bottom_at": "zone-boundary point k = (0, 0, 1.5)", "least_direct_gap_eV": 5.12, "least_direct_gap_at": "zone-boundary point k = (0.5, 0, 0.5)", "band_gap_with_spin_orbit_eV": 4.85, "least_direct_gap_with_spin_orbit_eV": 5.08}, "structure": {"cell": {"a": 4.273, "c": 20.582}, "sites": [["Ba", "3a", 0, 0, 0], ["Sn", "3b", 0, 0, 0.5], ["F", "6c", 0, 0, 0.1303], ["F", "6c", 0, 0, 0.3794]], "relaxed_in": "r²SCAN", "starting_structure": "a calculated one from the Materials Project"}, "ground_state": {"method": "r²SCAN", "program": "dft", "energy_above_hull_meV_per_atom": 128, "band_gap_eV": 4.03, "band_gap_with_spin_orbit_eV": 4.0, "magnetic_order": "none"}, "notes_on_the_results": {"notes": ["The remaining notes are on the crystal's structure and ground state.", "The crystal lies 128 meV per atom above another structure of this formula, one from the Materials Project in space group P4/nmm."], "on_the_method": {"known_error": "In our tests on ten ionic halides to which it gave 4 to 6 eV, HSE06 was 1.1 to 2.6 eV narrower than the measured band gap."}}, "run_times": {"this_property": ["HSE06 single point with band energies, 2 runs (6 atoms): 11 s (32 k-points, bands at 1 k-point) and 13 s (49 k-points, bands at 5 k-points) on 16 vCPUs (Intel Xeon).", "HSE06+SOC single point with band energies (6 atoms, 32 k-points, bands at 1 k-point): 34 s on 16 vCPUs (Intel Xeon).", "Together these used 15 vCPU-minutes."]}}